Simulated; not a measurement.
{"formula": "TmVO3", "space_group": "Pnma", "property": "orbital make-up of the electronic states", "method": {"name": "r²SCAN+U (U = 1 eV on V), with Löwdin's projections of the states", "program": "our DFT code", "known_error": "In our tests on eleven compounds of Cr to Ni, VASP's U, which acts on other orbitals than our DFT code's, gave the d states 1 to 9 points more of the valence edge, in one made the lowest empty state another band's, and moved the d states' centre up by up to 0.4 eV and the anion's p down by up to 0.6 in the five where those were compared, while another choice of orbitals often changes a share by 10 to 60% of itself."}, "notes": ["Our DFT code projects the states on free atoms' orbitals, made orthogonal by Löwdin's method, and our own script averages over energy, so counts and shares are approximate.", "A shell's centre is the mean energy of the middle 80% of its filled states, over all its element's atoms, and its marks are the means around their 10% and 90% points. Its count includes its share of the bonds, so a formally empty shell has one too.", "What a shell has below the lowest energy that is counted, as in the 2s bands of N, O and F, is left out, so its count can be short.", "Energies are from the valence-band top, and states are counted down to −12 eV. A shell may have gaps between its marks, so its centre is a mean and needn't be a level. Weight in a distant band can pull a mark far out, and the centre too.", "The U lowers the filled states of the shell that it acts on and raises the empty ones, so these figures depend on its size.", "The shares of the highest filled and the lowest empty state are means over any states that are degenerate with them. Those within 0.3 eV can differ, since a flatter band nearby can outweigh that state.", "The rest of the states lies in shells that aren't named, such as most elements' outer s, or in no orbital, as between the atoms. Most metals' empty p shells aren't projected on, so their neighbours' counts and shares take in part of that weight.", "The d shell of Tm is wide enough to take in part of the neighbours' states, so its weight in the filled states can be too high.", "The remaining notes are on the crystal's structure and ground state.", "Tm is calculated as trivalent, with its 4f electrons held in the core, so their moment and levels are left out. Its PAW file is pslibrary's, regenerated with an added f projector that was set by agreement with VASP.", "Tm's empty 4f level may really lie below the conduction band, and narrow the gap.", "In our tests on oxides, the gap in r²SCAN with a U missed measured ones by 0.5 eV on average, and was about as often too wide as too narrow.", "r²SCAN+U can choose the wrong magnetic order, or give one to a crystal that really has none."], "caution": "The crystal's structure or ground state is in some doubt; see the notes after the results.", "structure": {"cell": {"a": 5.566, "b": 7.488, "c": 5.223}, "sites": [["Tm", "4c", 0.0742, 0.25, 0.4745], ["V", "4a", 0, 0, 0], ["O", "4c", 0.4556, 0.25, 0.6237], ["O", "8d", 0.1991, 0.5622, 0.6826]], "relaxed_in": "r²SCAN+U (U = 1 eV on V)", "starting_structure": "a calculated one from the Materials Project"}, "values": {"filled_shells": {"Tm 5d": {"electrons_per_atom": 1.2, "centre_eV": -4.81, "lower_mark_eV": -6.3, "upper_mark_eV": -2.9}, "V 3d": {"electrons_per_atom": 3.1, "centre_eV": -2.51, "lower_mark_eV": -5.8, "upper_mark_eV": -0.1}, "O 2p": {"electrons_per_atom": 5.0, "centre_eV": -4.23, "lower_mark_eV": -6.0, "upper_mark_eV": -2.7}}, "shares_within_0.3_eV_of_the_valence_band_top_percent": {"V 3d": 74, "O 2p": 23, "Tm 5d": 2, "the rest": 2}, "shares_within_0.3_eV_of_the_conduction_band_bottom_percent": {"V 3d": 87, "O 2p": 10, "Tm 5d": 2, "the rest": 1}, "shares_of_the_highest_filled_state_percent": {"V 3d": 69, "O 2p": 28, "Tm 5d": 2, "the rest": 1}, "shares_of_the_lowest_empty_state_percent": {"V 3d": 88, "O 2p": 8, "Tm 5d": 3, "the rest": 1}}, "ground_state": {"method": "r²SCAN+U", "program": "our DFT code", "energy_above_hull_meV_per_atom": 0, "magnetic_order_without_4f_moments": "antiferromagnetic"}, "notes_on_the_results": {"notes": ["The remaining notes are on the crystal's structure and ground state.", "The electrons with a U may settle in several states, and this is the lowest that a search found in this cell."]}, "run_times": {"this_property": ["Our DFT code, r²SCAN+U single point with density of states (20 atoms, 100 k-points, 880-point k-mesh for the density of states, spin-polarised): 88 s on 16 vCPUs (AMD EPYC)."]}}